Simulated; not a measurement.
{"formula": "Bi3InO7", "space_group": "C222_1", "property": "Bader charges", "method": {"name": "r²SCAN, with Bader's analysis of the density", "program": "our DFT code", "known_error": "In our tests on over 100 crystals, our DFT code's and VASP's mean charges of an element differed by 0.01 e in the median, and by about 0.3 e at most, in perchlorates, where our DFT code's match a calculation with all the electrons."}, "notes": ["Sites are numbered by element in the order of the structure's list, and are given only where an element's atoms differ by 0.05 e or more.", "A Bader charge is not an oxidation state: in a salt it's usually smaller, and in an alloy it also counts how the atoms share the space.", "Our own script averages the atoms' charges, and gives any maximum of the density on a bond between two like atoms of a non-metal or metalloid to those atoms.", "The values leave out spin–orbit coupling.", "The remaining notes are on the crystal's structure and ground state.", "The gap of an oxide of Zn, Cd, In or tetravalent Sn in r²SCAN is often half the real one."], "structure": {"cell": {"a": 7.806, "b": 10.663, "c": 7.648}, "sites": [["Bi", "4a", 0.0421, 0, 0], ["Bi", "8c", 0.231, 0.2653, 0.765], ["In", "4a", 0.5083, 0, 0], ["O", "4b", 0, 0.1488, 0.25], ["O", "4b", 0, 0.5913, 0.25], ["O", "4b", 0, 0.8502, 0.25], ["O", "8c", 0.1988, 0.357, 0.04], ["O", "8c", 0.2182, 0.3849, 0.4471]], "relaxed_in": "r²SCAN", "starting_structure": "a calculated one from the Alexandria database"}, "values": {"mean_charges_e": {"Bi": 2.13, "In": 1.99, "O": -1.2}, "charges_of_unlike_sites_e": {"Bi1": 1.95, "Bi2": 2.21, "O1": -1.14, "O2": -1.21, "O3": -1.19, "O4": -1.19, "O5": -1.22}, "mean_basin_volumes_Å3": {"Bi": 16.7, "In": 12.0, "O": 13.9}}, "ground_state": {"method": "r²SCAN", "program": "our DFT code", "energy_above_hull_meV_per_atom": 87, "magnetic_order": "none"}, "notes_on_the_results": {"notes": ["The remaining notes are on the crystal's structure and ground state.", "The crystal lies 87 meV per atom above another structure of this formula, one from our own calculations in space group Ima2."]}, "run_times": {"this_property": ["Our DFT code, r²SCAN single point with Bader charges (22 atoms, 128 k-points): 48 s on 4 vCPUs (AMD EPYC)."]}}